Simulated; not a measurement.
{"material": "amorphous SiO₂/largely crystalline HfO₂ with an oxide layer of Zr", "family": "dipole layers between amorphous silica and largely crystalline hafnia", "design": {"dopant": "Zr", "codopant": null, "share": 50}, "added_cations_1e14_per_cm2": {"Zr": 7.26}, "method": "Learned potentials made this structure. NEP89 quenched the two films, and PET-MAD relaxed them, and then, with every mass set to 25 u, melted the middle of the stack at 5000 K, held it at 3200 K for 4.5 ps, cooled it to 1400 K in 9 ps and then to 100 K, and relaxed it. r²SCAN at 500 eV (PAW, Γ point, dipole correction) then relaxed it for up to 12 steps, towards 0.12 eV/Å. Atoms tagged 0 stayed where the potentials put them, and those tagged 2 moved as one body. The undoped stacks' and crystalline oxides' values were calculated beforehand in the DFT code, with the same PAW files. A threshold shift is the vacuum step of a blank, which is the same stack with a layer of HfO₂, less this stack's.", "check_against_measurements": "This method missed its check: for six elements, differences between mean shifts were 0.32 V off, where 0.25 was allowed and predicting no change gives 0.44. That supports a large change's direction, and not its size. The other quantities are unchecked. No measured shift was compared for Zr.", "limits": "There is no silicon channel, gate metal or fixed charge, and the layer was put at the interface by hand. The potentials have no explicit long-range electrostatics. PET-MAD's energies favour large dipoles more than r²SCAN's do, so it probably exaggerates differences between layers. The slab's free faces can set its gap. The melt's height is fixed by an assumed volume for each oxide, which the added thickness mostly repeats.", "note": "This is one small glass. Its step scatters from glass to glass by 0.6 to 1.2 V, depending on the layer, so only the mean of many is a prediction. A state's shares are as the DFT code divides it among the atoms, and another division would give other shares.", "zero_of_the_shifts": "The blank only adds HfO₂ to HfO₂, which should shift nothing, yet its vacuum step lies 0.26 ± 0.05 V from that of the stack with no layer, for an unknown cause. So the zero of these shifts is unsure by about that much, and those from the blank were mostly more negative than the measured ones. This layer's mean shift is negative from the blank and positive from the stack with no layer, so the calculation doesn't show which way it moves a threshold.", "threshold_shift_of_all_cells_V": {"mean": -0.075, "standard_error": 0.065, "cells": 125, "mean_from_the_stack_with_no_layer": 0.199}, "r2SCAN": {"vacuum_step_hafnia_less_silica_eV": -1.591, "slab_gap_eV": 4.228, "highest_filled_state_shares": {"O": 0.94, "Si": 0.0, "Hf": 0.05, "Zr": 0.0}, "lowest_empty_state_shares": {"O": 0.35, "Si": 0.0, "Hf": 0.16, "Zr": 0.48}, "threshold_shift_V": -0.035, "largest_force_left_eV_per_angstrom": 0.117, "dopants": {"Zr": {"effective_coordination_number": 5.32, "oxygen_bond_angstrom": 2.075, "share_of_its_oxygens_on_Si": 0.31, "share_of_its_oxygens_on_Hf": 0.55}}, "Si_O_Si_bridges": 43, "oxygens_on_one_Si": 10, "O_O_bonds": 0}, "structure_from_the_learned_potentials": {"cell_angstrom": [10.5, 10.5, 29.0], "elements": "O Si O O O O O O O O O O O Si Si Si O O Si Si O O O O Si Si O Si Si O Si O Si O O O O Si O Si Si O O O Si O O O O O Si O O O O O O O Si O Si O Si O O Si Si Si Si O O O O Hf O O O Hf O O O Hf O O Hf O O Hf Hf O O Hf O O O O Hf O O O O Hf Hf O Hf O Hf Hf O Hf O O O Hf O O Hf O O Hf O O O Hf Hf O Hf O O O O Hf Hf O O Hf O O O O O Hf O O O O O O Zr O O Zr O O Zr O O O Zr O Zr O Zr O O O Zr Zr", "tags": "100110001110111100110010000011100110110001111101011010011110000111001100121121222111221122211111122121222221211212221121221121112212211221112221111111111111111111111111", "positions_angstrom": [[9.326, 0.184, 11.722], [8.002, 7.991, 6.017], [7.133, 3.147, 7.388], [7.878, 6.616, 9.5], [0.78, 5.402, 10.118], [8.863, 3.274, 5.48], [6.727, 7.056, 5.63], [1.797, 2.548, 8.467], [0.192, 6.942, 12.551], [1.314, 10.298, 14.248], [5.784, 5.168, 10.278], [3.029, 1.208, 6.553], [1.023, 9.363, 11.535], [8.051, 0.02, 12.731], [0.275, 3.114, 12.19], [4.725, 5.39, 13.977], [7.755, 9.486, 5.355], [6.931, 1.698, 5.131], [4.756, 4.143, 11.04], [2.658, 9.351, 11.813], [6.109, 5.636, 7.763], [7.339, 0.576, 7.491], [10.492, 2.839, 10.587], [2.779, 5.827, 8.368], [5.842, 5.8, 6.176], [6.678, 1.872, 8.258], [9.803, 2.257, 7.936], [6.895, 0.259, 5.932], [4.72, 9.198, 9.544], [2.761, 8.338, 13.077], [1.05, 5.91, 11.697], [10.271, 7.116, 8.148], [10.006, 3.238, 6.617], [9.323, 8.652, 14.805], [4.698, 4.649, 12.568], [5.298, 10.439, 5.935], [5.096, 2.558, 11.099], [6.1, 1.311, 10.886], [10.113, 4.796, 7.063], [2.876, 5.554, 6.769], [8.895, 7.682, 8.806], [7.15, 1.904, 9.779], [9.557, 3.212, 13.277], [5.546, 10.402, 10.27], [10.261, 9.943, 10.631], [1.252, 1.932, 12.658], [8.03, 8.326, 7.601], [3.338, 4.182, 10.262], [1.516, 6.285, 6.184], [3.624, 9.842, 16.255], [2.197, 1.007, 13.542], [4.183, 9.732, 8.1], [6.852, 1.0, 12.256], [0.881, 2.665, 5.968], [4.234, 6.1, 6.045], [9.417, 8.778, 9.892], [3.243, 5.763, 14.534], [3.426, 8.96, 10.478], [2.412, 5.455, 9.871], [3.01, 3.944, 6.575], [10.464, 6.344, 6.724], [6.355, 4.455, 5.36], [4.367, 0.51, 7.138], [1.102, 4.486, 12.458], [0.375, 0.49, 9.559], [6.288, 6.318, 9.239], [2.219, 2.569, 6.887], [7.271, 3.165, 5.775], [0.364, 2.079, 9.185], [5.49, 7.758, 9.39], [9.401, 7.14, 5.718], [5.075, 1.674, 8.041], [7.316, 9.758, 19.983], [9.142, 9.958, 23.441], [3.83, 9.792, 20.001], [0.446, 7.131, 20.223], [5.642, 8.494, 22.048], [9.295, 5.681, 19.786], [2.142, 0.717, 21.861], [2.143, 3.242, 22.05], [7.392, 0.751, 23.817], [7.456, 8.282, 18.554], [5.395, 6.912, 13.968], [3.992, 7.18, 16.648], [7.391, 7.376, 22.338], [3.89, 6.002, 23.809], [8.126, 3.826, 16.579], [3.888, 3.048, 18.547], [2.142, 9.959, 23.443], [3.893, 8.81, 23.869], [9.14, 0.712, 21.858], [5.551, 0.287, 19.845], [7.263, 1.819, 20.114], [2.101, 9.541, 18.289], [2.403, 1.635, 17.993], [7.341, 7.02, 20.228], [7.322, 2.588, 18.175], [3.892, 0.752, 23.813], [2.142, 8.492, 22.05], [9.01, 9.59, 18.212], [5.643, 5.968, 21.856], [2.121, 5.625, 19.673], [3.892, 2.127, 22.342], [9.142, 3.237, 22.053], [5.642, 4.711, 23.438], [7.389, 3.562, 23.868], [3.89, 7.378, 22.34], [1.89, 0.503, 16.359], [7.391, 8.81, 23.864], [3.684, 8.32, 18.358], [5.638, 4.034, 18.025], [0.393, 3.559, 23.868], [7.656, 4.486, 19.445], [5.643, 9.96, 23.441], [9.144, 8.489, 22.05], [0.389, 6.0, 23.818], [9.187, 0.549, 19.782], [6.268, 6.597, 17.977], [9.145, 5.961, 21.857], [2.055, 0.529, 19.788], [2.136, 5.966, 21.859], [3.893, 3.561, 23.867], [2.677, 4.528, 17.797], [0.292, 8.463, 18.467], [0.392, 7.372, 22.343], [3.959, 4.508, 19.982], [5.815, 5.529, 19.679], [7.748, 6.338, 15.199], [0.393, 8.808, 23.869], [7.391, 6.003, 23.809], [0.326, 9.786, 19.968], [2.142, 4.71, 23.441], [7.391, 2.124, 22.343], [0.421, 4.618, 19.585], [3.966, 7.042, 19.906], [0.392, 2.124, 22.342], [5.642, 3.244, 22.047], [1.827, 6.969, 18.086], [5.552, 9.278, 18.181], [3.829, 1.857, 20.222], [5.645, 0.718, 21.861], [9.142, 4.709, 23.441], [0.39, 0.749, 23.813], [5.367, 1.46, 18.132], [7.248, 1.189, 16.534], [8.387, 0.476, 14.243], [10.482, 1.658, 15.848], [2.813, 1.653, 14.882], [9.065, 10.49, 16.099], [9.179, 7.034, 18.266], [0.53, 4.748, 15.706], [2.141, 5.783, 16.266], [3.162, 0.283, 12.425], [5.51, 9.347, 14.673], [7.256, 8.128, 14.459], [0.363, 9.704, 16.666], [0.422, 1.742, 20.277], [7.327, 9.042, 16.397], [5.721, 10.385, 16.415], [7.603, 8.959, 12.686], [3.818, 8.102, 14.84], [5.464, 4.506, 15.106], [6.711, 5.269, 16.424], [1.66, 7.624, 15.369], [9.101, 1.73, 18.216], [2.567, 6.433, 11.21], [9.73, 3.38, 15.277], [0.563, 8.382, 13.92]]}, "structure_after_r2SCAN": {"cell_angstrom": [10.5, 10.5, 29.0], "elements": "O Si O O O O O O O O O O O Si Si Si O O Si Si O O O O Si Si O Si Si O Si O Si O O O O Si O Si Si O O O Si O O O O O Si O O O O O O O Si O Si O Si O O Si Si Si Si O O O O Hf O O O Hf O O O Hf O O Hf O O Hf Hf O O Hf O O O O Hf O O O O Hf Hf O Hf O Hf Hf O Hf O O O Hf O O Hf O O Hf O O O Hf Hf O Hf O O O O Hf Hf O O Hf O O O O O Hf O O O O O O Zr O O Zr O O Zr O O O Zr O Zr O Zr O O O Zr Zr", "tags": "100110001110111100110010000011100110110001111101011010011110000111001100121121222111221122211111122121222221211212221121221121112212211221112221111111111111111111111111", "positions_angstrom": [[9.349, 0.116, 11.709], [8.002, 7.991, 6.017], [7.133, 3.147, 7.388], [7.892, 6.592, 9.498], [0.763, 5.246, 10.038], [8.863, 3.274, 5.48], [6.727, 7.056, 5.63], [1.797, 2.548, 8.467], [0.094, 6.846, 12.395], [1.224, 10.103, 14.134], [5.793, 5.099, 10.246], [3.029, 1.208, 6.553], [1.028, 9.263, 11.426], [8.06, -0.09, 12.697], [0.263, 2.965, 12.182], [4.655, 5.094, 13.887], [7.755, 9.486, 5.355], [6.931, 1.698, 5.131], [4.763, 4.012, 10.921], [2.636, 9.204, 11.762], [6.109, 5.636, 7.763], [7.339, 0.576, 7.491], [10.495, 2.724, 10.586], [2.779, 5.827, 8.368], [5.842, 5.8, 6.176], [6.678, 1.872, 8.258], [9.803, 2.257, 7.936], [6.895, 0.259, 5.932], [4.732, 9.136, 9.516], [2.68, 8.162, 13.007], [0.974, 5.773, 11.615], [10.271, 7.116, 8.148], [10.006, 3.238, 6.617], [9.2, 8.393, 14.689], [4.666, 4.41, 12.465], [5.298, 10.439, 5.935], [5.089, 2.428, 10.969], [6.137, 1.215, 10.848], [10.113, 4.796, 7.063], [2.876, 5.554, 6.769], [8.895, 7.682, 8.806], [7.193, 1.84, 9.765], [9.518, 2.943, 13.223], [5.592, 10.306, 10.242], [10.272, 9.908, 10.589], [1.331, 1.868, 12.674], [8.03, 8.326, 7.601], [3.349, 4.075, 10.15], [1.516, 6.285, 6.184], [3.504, 9.439, 16.121], [2.178, 0.816, 13.514], [4.183, 9.732, 8.1], [6.877, 0.923, 12.229], [0.881, 2.665, 5.968], [4.234, 6.1, 6.045], [9.379, 8.772, 9.886], [3.154, 5.445, 14.389], [3.45, 8.84, 10.449], [2.397, 5.34, 9.828], [3.01, 3.944, 6.575], [10.464, 6.344, 6.724], [6.355, 4.455, 5.36], [4.367, 0.51, 7.138], [0.977, 4.395, 12.447], [0.386, 0.438, 9.5], [6.306, 6.278, 9.238], [2.219, 2.569, 6.887], [7.271, 3.165, 5.775], [0.372, 2.032, 9.16], [5.502, 7.707, 9.36], [9.401, 7.14, 5.718], [5.075, 1.674, 8.041], [7.197, 9.305, 19.844], [9.026, 9.462, 23.299], [3.712, 9.324, 19.877], [0.331, 6.661, 20.072], [5.526, 7.998, 21.906], [9.183, 5.237, 19.632], [2.026, 0.221, 21.719], [2.027, 2.746, 21.907], [7.277, 0.255, 23.675], [7.334, 7.85, 18.413], [5.314, 6.609, 13.865], [3.889, 6.79, 16.521], [7.275, 6.88, 22.195], [3.774, 5.506, 23.667], [8.037, 3.434, 16.48], [3.776, 2.627, 18.421], [2.027, 9.463, 23.3], [3.777, 8.314, 23.727], [9.024, 0.216, 21.716], [5.422, -0.159, 19.702], [7.156, 1.366, 19.972], [1.991, 9.121, 18.148], [2.288, 1.23, 17.909], [7.228, 6.567, 20.086], [7.201, 2.175, 18.05], [3.776, 0.256, 23.67], [2.026, 7.996, 21.908], [8.906, 9.132, 18.08], [5.527, 5.472, 21.714], [1.992, 5.17, 19.521], [3.776, 1.631, 22.2], [9.026, 2.741, 21.911], [5.526, 4.215, 23.296], [7.273, 3.066, 23.725], [3.775, 6.882, 22.197], [1.782, 0.142, 16.267], [7.275, 8.314, 23.722], [3.572, 7.893, 18.238], [5.523, 3.619, 17.897], [0.278, 3.063, 23.725], [7.55, 4.044, 19.294], [5.527, 9.464, 23.299], [9.028, 7.993, 21.907], [0.274, 5.504, 23.675], [9.068, 0.084, 19.639], [6.142, 6.187, 17.848], [9.03, 5.465, 21.714], [1.941, 0.08, 19.655], [2.021, 5.47, 21.717], [3.777, 3.065, 23.725], [2.598, 4.135, 17.656], [0.18, 8.026, 18.304], [0.276, 6.876, 22.201], [3.829, 4.043, 19.871], [5.684, 5.087, 19.534], [7.647, 6.03, 15.078], [0.277, 8.312, 23.727], [7.276, 5.507, 23.667], [0.213, 9.315, 19.823], [2.026, 4.214, 23.298], [7.275, 1.628, 22.201], [0.302, 4.165, 19.407], [3.864, 6.576, 19.754], [0.277, 1.628, 22.199], [5.526, 2.748, 21.905], [1.717, 6.548, 17.947], [5.431, 8.86, 18.05], [3.729, 1.389, 20.09], [5.529, 0.222, 21.718], [9.026, 4.213, 23.299], [0.274, 0.253, 23.671], [5.235, 1.043, 18.008], [7.09, 0.828, 16.391], [8.441, 0.342, 14.204], [10.458, 1.305, 15.833], [2.799, 1.351, 14.899], [8.957, 10.17, 16.045], [9.055, 6.588, 18.113], [0.44, 4.372, 15.629], [2.059, 5.408, 16.13], [3.151, 0.115, 12.4], [5.418, 9.025, 14.529], [7.17, 7.839, 14.305], [0.263, 9.305, 16.514], [0.294, 1.27, 20.126], [7.207, 8.688, 16.262], [5.588, 10.018, 16.292], [7.562, 8.867, 12.624], [3.727, 7.76, 14.73], [5.37, 4.187, 15.008], [6.664, 4.913, 16.293], [1.552, 7.262, 15.23], [8.953, 1.224, 18.034], [2.512, 6.277, 11.191], [9.652, 2.987, 15.221], [0.482, 8.172, 13.858]]}, "run_times": ["melt and quench of 2 cells with the learned potential PET-MAD, 64 runs (168 atoms): 2,068 to 5,684 s each on 4 vCPUs (AMD EPYC, Intel Xeon).", "r²SCAN relaxation, 127 runs (168 atoms): 86 to 1,013 s each on 16 vCPUs (AMD EPYC, Intel Xeon).", "HSE06 single point, 4 runs (168 atoms): 453 to 601 s each on 16 vCPUs (AMD EPYC)."]}